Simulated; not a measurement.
{"material": "amorphous SiO₂/largely crystalline HfO₂ with an oxide layer of 75% La and 25% Tl", "family": "dipole layers between amorphous silica and largely crystalline hafnia", "design": {"dopant": "Tl", "codopant": "La", "share": 75}, "added_cations_1e14_per_cm2": {"La": 5.44, "Tl": 1.81}, "method": "Learned potentials made this structure. NEP89 quenched the two films, and PET-MAD relaxed them, and then, with every mass set to 25 u, melted the middle of the stack at 5000 K, held it at 3200 K for 4.5 ps, cooled it to 1400 K in 9 ps and then to 100 K, and relaxed it. r²SCAN at 500 eV (PAW, Γ point, dipole correction) then relaxed it for up to 12 steps, towards 0.12 eV/Å. Atoms tagged 0 stayed where the potentials put them, and those tagged 2 moved as one body. The undoped stacks' and crystalline oxides' values were calculated beforehand in the DFT code, with the same PAW files. A threshold shift is the vacuum step of a blank, which is the same stack with a layer of HfO₂, less this stack's.", "check_against_measurements": "This method missed its check: for six elements, differences between mean shifts were 0.32 V off, where 0.25 was allowed and predicting no change gives 0.44. That supports a large change's direction, and not its size. The other quantities are unchecked. No measured shift was compared for Tl.", "limits": "There is no silicon channel, gate metal or fixed charge, and the layer was put at the interface by hand. The potentials have no explicit long-range electrostatics. PET-MAD's energies favour large dipoles more than r²SCAN's do, so it probably exaggerates differences between layers. The slab's free faces can set its gap. The melt's height is fixed by an assumed volume for each oxide, which the added thickness mostly repeats.", "note": "This is one small glass. Its step scatters from glass to glass by 0.6 to 1.2 V, depending on the layer, so only the mean of many is a prediction. A state's shares are as the DFT code divides it among the atoms, and another division would give other shares.", "zero_of_the_shifts": "The blank only adds HfO₂ to HfO₂, which should shift nothing, yet its vacuum step lies 0.26 ± 0.05 V from that of the stack with no layer, for an unknown cause. So the zero of these shifts is unsure by about that much, and those from the blank were mostly more negative than the measured ones.", "threshold_shift_of_all_cells_V": {"mean": -0.825, "standard_error": 0.069, "cells": 127, "mean_from_the_stack_with_no_layer": -0.556}, "r2SCAN": {"vacuum_step_hafnia_less_silica_eV": 0.97, "slab_gap_eV": 2.376, "highest_filled_state_shares": {"O": 0.67, "Si": 0.01, "Hf": 0.03, "La": 0.02, "Tl": 0.27}, "lowest_empty_state_shares": {"O": 0.4, "Si": 0.04, "Hf": 0.0, "La": 0.0, "Tl": 0.56}, "threshold_shift_V": -2.825, "largest_force_left_eV_per_angstrom": 0.094, "dopants": {"La": {"effective_coordination_number": 5.95, "oxygen_bond_angstrom": 2.475, "share_of_its_oxygens_on_Si": 0.37, "share_of_its_oxygens_on_Hf": 0.63}, "Tl": {"effective_coordination_number": 3.5, "oxygen_bond_angstrom": 2.685, "share_of_its_oxygens_on_Si": 0.78, "share_of_its_oxygens_on_Hf": 0.22}}, "Si_O_Si_bridges": 44, "oxygens_on_one_Si": 8, "O_O_bonds": 0}, "structure_from_the_learned_potentials": {"cell_angstrom": [10.5, 10.5, 30.0], "elements": "O O O O O O O O O O Si O O Si O Si O Si Si Si O O Si O Si Si O O O O O O O O O Si Si Si Si O O O O Si Si Si Si O O O O O O Si O Si Si Si O Si Si O O O Si O O O O O O O Hf O O Hf O O O Hf Hf O Hf O Hf Hf Hf Hf O Hf O O Hf O O O Hf Hf Hf O O O O O O O O O O O O Hf Hf O Hf Hf O O O Hf O O Hf O O O O O Hf O O O O O O Hf O O Hf O O O O Hf La Tl La O O O O O La O O O La La O La Tl O", "tags": "000000101001100110010111001110000001011111110011010100101011101010111111111211222211112211212122112222211112221211221211111121212122122122112222111111111111111111", "positions_angstrom": [[5.554, 1.892, 6.456], [6.562, 4.452, 5.948], [10.26, 9.547, 7.893], [0.335, 1.472, 9.012], [4.855, 10.169, 7.82], [3.696, 0.195, 5.48], [8.081, 4.443, 12.352], [0.95, 10.071, 5.566], [1.796, 9.503, 14.064], [6.982, 8.707, 7.921], [5.445, 3.518, 6.75], [4.74, 7.494, 14.134], [4.502, 1.125, 11.664], [2.313, 3.588, 6.384], [0.058, 5.784, 8.159], [4.884, 6.586, 10.037], [0.554, 9.593, 10.362], [0.138, 5.9, 6.544], [1.889, 1.726, 8.616], [5.549, 7.777, 12.784], [4.656, 7.613, 8.725], [9.844, 7.286, 10.354], [10.204, 8.569, 11.354], [7.698, 3.522, 9.885], [2.177, 0.62, 5.94], [10.296, 10.442, 9.222], [6.029, 4.895, 14.029], [2.018, 1.194, 12.501], [9.215, 2.108, 11.522], [8.821, 9.131, 5.863], [3.919, 3.954, 6.292], [5.776, 3.847, 8.34], [0.394, 7.495, 6.194], [2.238, 0.575, 7.548], [6.264, 9.827, 5.68], [5.657, 10.499, 11.517], [7.304, 8.705, 6.308], [3.021, 1.753, 11.382], [0.052, 5.892, 9.814], [1.724, 6.976, 14.866], [7.016, 0.873, 11.622], [6.352, 5.861, 10.118], [4.774, 7.407, 11.403], [2.773, 4.971, 11.099], [7.601, 5.665, 6.39], [6.919, 4.729, 9.144], [8.546, 0.617, 11.266], [5.686, 9.406, 12.685], [7.612, 5.646, 8.012], [3.882, 5.354, 9.955], [9.173, 5.46, 5.943], [0.717, 1.242, 14.867], [2.057, 3.175, 7.931], [10.387, 9.056, 6.35], [8.754, 0.313, 9.645], [5.102, 0.3, 6.336], [7.425, 5.443, 13.483], [5.566, 8.991, 8.686], [9.864, 4.552, 10.432], [1.978, 0.681, 14.075], [8.756, 3.641, 11.158], [7.103, 7.134, 5.853], [7.012, 7.007, 12.911], [1.957, 2.213, 5.517], [0.842, 8.166, 14.195], [1.336, 4.87, 6.034], [5.745, 9.671, 10.122], [8.495, 5.726, 14.666], [2.803, 3.34, 11.209], [0.407, 7.912, 12.619], [2.752, 1.258, 9.863], [9.082, 9.696, 11.894], [4.517, 4.635, 17.641], [8.153, 9.095, 17.059], [1.651, 10.049, 20.266], [1.357, 7.299, 22.988], [3.516, 4.403, 19.418], [8.393, 4.518, 20.387], [8.357, 5.933, 24.464], [10.107, 4.634, 24.093], [4.86, 2.05, 22.991], [4.86, 5.93, 24.46], [10.087, 5.627, 20.225], [8.368, 1.512, 20.678], [1.586, 3.454, 18.682], [8.439, 8.044, 18.756], [6.605, 9.883, 24.09], [6.61, 4.637, 24.091], [9.861, 9.561, 19.225], [6.417, 0.715, 20.381], [6.606, 8.41, 22.698], [4.677, 3.534, 16.115], [1.356, 2.048, 22.992], [2.228, 4.588, 17.156], [1.356, 8.739, 24.513], [8.355, 0.681, 24.467], [4.975, 8.414, 19.306], [10.316, 0.753, 20.276], [10.105, 9.884, 24.091], [3.108, 3.16, 22.706], [10.107, 3.16, 22.705], [8.354, 8.74, 24.51], [4.861, 3.49, 24.517], [10.195, 4.476, 18.369], [1.39, 1.969, 20.906], [8.386, 6.534, 17.334], [8.163, 1.311, 16.718], [4.854, 0.681, 24.463], [10.107, 8.41, 22.701], [3.107, 8.411, 22.701], [3.418, 0.783, 14.775], [8.357, 7.298, 22.986], [2.936, 5.954, 20.46], [6.981, 9.581, 19.308], [4.856, 7.298, 22.986], [3.108, 4.634, 24.093], [10.373, 7.075, 18.724], [1.358, 5.929, 24.461], [10.457, 1.832, 18.612], [6.755, 5.715, 20.327], [6.524, 7.165, 18.925], [8.411, 7.078, 20.72], [1.3, 8.514, 19.077], [1.588, 9.187, 17.276], [8.358, 3.491, 24.517], [6.023, 9.63, 15.584], [10.104, 5.881, 22.505], [4.865, 1.965, 20.925], [8.357, 2.047, 22.993], [4.788, 6.361, 16.689], [1.356, 3.488, 24.52], [3.1, 0.632, 22.506], [4.758, 9.583, 17.776], [3.107, 5.883, 22.506], [10.103, 0.632, 22.508], [3.151, 0.97, 20.313], [4.857, 8.738, 24.514], [6.604, 0.632, 22.506], [6.714, 10.491, 17.237], [4.874, 6.775, 20.866], [1.354, 0.68, 24.465], [6.609, 5.882, 22.503], [6.61, 3.161, 22.704], [3.106, 9.886, 24.091], [8.189, 3.058, 18.383], [5.756, 2.07, 14.586], [6.882, 7.318, 15.788], [4.659, 9.946, 20.515], [6.211, 4.5, 18.816], [6.32, 1.552, 18.604], [1.292, 4.622, 20.399], [3.124, 7.477, 19.06], [3.693, 9.142, 15.751], [1.52, 5.738, 10.395], [2.814, 1.855, 18.616], [3.007, 5.498, 12.552], [10.188, 0.053, 16.511], [3.719, 5.324, 14.646], [1.262, 7.135, 20.875], [10.408, 6.035, 16.41], [8.517, 2.144, 7.661], [10.088, 8.39, 15.177]]}, "structure_after_r2SCAN": {"cell_angstrom": [10.5, 10.5, 30.0], "elements": "O O O O O O O O O O Si O O Si O Si O Si Si Si O O Si O Si Si O O O O O O O O O Si Si Si Si O O O O Si Si Si Si O O O O O O Si O Si Si Si O Si Si O O O Si O O O O O O O Hf O O Hf O O O Hf Hf O Hf O Hf Hf Hf Hf O Hf O O Hf O O O Hf Hf Hf O O O O O O O O O O O O Hf Hf O Hf Hf O O O Hf O O Hf O O O O O Hf O O O O O O Hf O O Hf O O O O Hf La Tl La O O O O O La O O O La La O La Tl O", "tags": "000000101001100110010111001110000001011111110011010100101011101010111111111211222211112211212122112222211112221211221211111121212122122122112222111111111111111111", "positions_angstrom": [[5.554, 1.892, 6.456], [6.562, 4.452, 5.948], [10.26, 9.547, 7.893], [0.335, 1.472, 9.012], [4.855, 10.169, 7.82], [3.696, 0.195, 5.48], [8.13, 4.541, 12.401], [0.95, 10.071, 5.566], [1.797, 9.615, 14.047], [6.982, 8.707, 7.921], [5.445, 3.518, 6.75], [4.752, 7.648, 14.16], [4.509, 1.171, 11.628], [2.313, 3.588, 6.384], [0.058, 5.784, 8.159], [4.887, 6.61, 10.066], [0.552, 9.603, 10.364], [0.138, 5.9, 6.544], [1.889, 1.726, 8.616], [5.554, 7.859, 12.796], [4.656, 7.613, 8.725], [9.848, 7.314, 10.364], [10.193, 8.599, 11.373], [7.676, 3.544, 9.933], [2.177, 0.62, 5.94], [10.296, 10.442, 9.222], [5.941, 4.952, 13.872], [1.997, 1.225, 12.435], [9.22, 2.158, 11.529], [8.821, 9.131, 5.863], [3.919, 3.954, 6.292], [5.776, 3.847, 8.34], [0.394, 7.495, 6.194], [2.238, 0.575, 7.548], [6.264, 9.827, 5.68], [5.668, 10.556, 11.492], [7.304, 8.705, 6.308], [3.027, 1.788, 11.355], [0.049, 5.915, 9.825], [1.69, 7.126, 14.912], [7.016, 0.944, 11.561], [6.349, 5.877, 10.102], [4.777, 7.454, 11.418], [2.76, 4.995, 11.134], [7.601, 5.665, 6.39], [6.919, 4.729, 9.144], [8.55, 0.671, 11.263], [5.721, 9.48, 12.665], [7.612, 5.646, 8.012], [3.878, 5.389, 10.0], [9.173, 5.46, 5.943], [0.626, 1.377, 14.733], [2.057, 3.175, 7.931], [10.387, 9.056, 6.35], [8.758, 0.342, 9.636], [5.102, 0.3, 6.336], [7.38, 5.542, 13.512], [5.566, 8.991, 8.686], [9.838, 4.579, 10.405], [1.926, 0.788, 14.029], [8.748, 3.701, 11.206], [7.103, 7.134, 5.853], [7.014, 7.099, 12.895], [1.957, 2.213, 5.517], [0.813, 8.314, 14.234], [1.336, 4.87, 6.034], [5.761, 9.7, 10.105], [8.374, 5.849, 14.746], [2.791, 3.364, 11.144], [0.379, 7.984, 12.662], [2.766, 1.26, 9.843], [9.071, 9.742, 11.88], [4.575, 4.908, 17.746], [8.167, 9.455, 17.101], [1.698, 10.491, 20.29], [1.402, 7.772, 23.058], [3.546, 4.854, 19.515], [8.43, 4.967, 20.487], [8.402, 6.407, 24.534], [10.152, 5.107, 24.163], [4.905, 2.523, 23.061], [4.905, 6.404, 24.53], [10.128, 6.064, 20.338], [8.414, 1.936, 20.696], [1.62, 3.845, 18.836], [8.477, 8.431, 18.815], [6.65, 10.356, 24.16], [6.655, 5.111, 24.161], [9.897, 9.969, 19.266], [6.455, 1.127, 20.448], [6.651, 8.884, 22.768], [4.722, 3.8, 16.201], [1.402, 2.522, 23.062], [2.247, 4.906, 17.238], [1.401, 9.212, 24.583], [8.4, 1.154, 24.538], [5.027, 8.828, 19.39], [10.375, 1.159, 20.333], [10.15, 10.358, 24.161], [3.153, 3.633, 22.777], [10.153, 3.634, 22.775], [8.399, 9.213, 24.58], [4.906, 3.964, 24.587], [10.241, 4.854, 18.502], [1.43, 2.425, 20.953], [8.429, 6.881, 17.414], [8.177, 1.664, 16.788], [4.899, 1.154, 24.533], [10.152, 8.883, 22.771], [3.152, 8.885, 22.771], [3.341, 0.973, 14.759], [8.402, 7.772, 23.056], [2.974, 6.412, 20.535], [7.018, 9.975, 19.375], [4.901, 7.772, 23.056], [3.154, 5.107, 24.163], [10.422, 7.472, 18.79], [1.403, 6.403, 24.531], [10.527, 2.215, 18.668], [6.786, 6.14, 20.402], [6.56, 7.559, 18.968], [8.445, 7.522, 20.781], [1.335, 8.932, 19.128], [1.595, 9.543, 17.292], [8.403, 3.964, 24.588], [6.034, 9.941, 15.635], [10.15, 6.355, 22.575], [4.923, 2.406, 20.994], [8.402, 2.521, 23.063], [4.854, 6.59, 16.732], [1.402, 3.961, 24.59], [3.145, 1.106, 22.576], [4.772, 9.943, 17.824], [3.152, 6.356, 22.577], [10.148, 1.105, 22.578], [3.21, 1.402, 20.402], [4.902, 9.212, 24.584], [6.65, 1.106, 22.577], [6.718, 10.852, 17.288], [4.922, 7.235, 20.935], [1.399, 1.153, 24.535], [6.654, 6.356, 22.573], [6.655, 3.634, 22.774], [3.151, 10.359, 24.161], [8.233, 3.424, 18.512], [5.786, 2.36, 14.595], [6.975, 7.627, 15.828], [4.705, 10.38, 20.576], [6.258, 4.871, 18.924], [6.322, 1.921, 18.659], [1.338, 5.083, 20.52], [3.167, 7.918, 19.121], [3.721, 9.404, 15.805], [1.515, 5.762, 10.403], [2.912, 2.301, 18.711], [2.964, 5.481, 12.602], [10.168, 0.359, 16.544], [3.708, 5.514, 14.742], [1.303, 7.604, 20.94], [10.463, 6.284, 16.544], [8.509, 2.17, 7.762], [10.061, 8.585, 15.203]]}, "run_times": ["melt and quench of 2 cells with the learned potential PET-MAD, 64 runs (162 atoms): 4,202 to 8,250 s each on 4 vCPUs (AMD EPYC).", "r²SCAN relaxation, 127 runs (162 atoms): 141 to 1,299 s each on 16 vCPUs (AMD EPYC, Intel Xeon).", "HSE06 single point, 4 runs (162 atoms): 503 to 770 s each on 16 vCPUs (AMD EPYC, Intel Xeon)."]}